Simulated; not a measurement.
{"step": "Mo(CH2CHCH2)Cp(CO)2* + O* → Mo(CH2CHCH)Cp(CO)2* + OH*", "covered_by": "O*, 8 in the cell, or 4.6 a nm²", "abbreviations": {"Cp": "cyclopentadienyl, C5H5"}, "face": "Mo(110)", "about": "Part of a network of reactions for the thermal atomic layer deposition of Mo on itself. The slab was cut from the crystal at rev-vdW-DF2's lattice (a = 3.149 Å), and is 6.7 Å thick, with its lowest 50% of atoms held. In rev-vdW-DF2's tests of this slab with Cl, CO and an adatom, a finer k-mesh than the energies' moved an energy of adsorption by up to 0.03 eV (1.5%), a wider cell (where the site was the same) by 0.02 eV (0.8%), and more held layers by 0.02 eV (0.9%), where the percentages are of those energies' mean size. ", "method": "Plane-wave PAW DFT in our DFT code. rev-vdW-DF2 made the structures and vibrations, from starts that learned potentials proposed, and r²SCAN+rVV10, optB88-vdW and RPBE are single points on those structures. optB88-vdW is close kin to rev-vdW-DF2, so their agreement shows little. RPBE has no dispersion, so it binds large fragments too weakly, to the slab and to each other. A star marks what is adsorbed. Energies are electronic, with no zero-point energy unless they say so. PET-MAD ran with D3 dispersion. The slab is Mo100, with its lowest 50 atoms held, in a cell of 1.75 nm² by 25 Å, with a dipole correction. Its k-mesh is 2×2 shifted for structures and 3×3 for energies, which are extrapolated from a Gaussian smearing of 0.2 eV. Each energy had a search for lower electronic states. rev-vdW-DF2's also tested for a magnet, and the other methods have spin only where it found one. In a bond or a structure the slab's atoms are marked (s) and the layer's (l), and z is from the slab's highest atom under the layer alone. Atoms count as bonded within 1.22 times the sum of their covalent radii plus 0.1 Å, and hollows of different stacking aren't told apart. Wavenumbers are with the slab held still, so by the reduced mass the stretch of a bond to one of its atoms is too low, by up to about half where that atom is much the lighter. The layer is held still too, so the stretch of a heavy atom's bond to one of its light atoms can be several times too low. The layer's copies are spectators, and whatever the equation names is added to them. Every structure has that same count, which stay whole on the slab but are arranged anew, and its energy is taken against the layer alone, as its own search arranged it, which needn't be the lowest way. What is added can squeeze the spectators into the rest of a small cell, which can cost more than on a wide face at this coverage. Only a metal atom that is added, bare or in a complex, may bond to spectators, and not if one of its ligands is their like. Any other bond to one counts as another species, and so as another step. Whether such a layer would form, or last at a process's temperature, isn't tested here. Each reactant and product is at its lowest found, in a cell of its own with the whole layer. But Mo(CH2CHCH2)Cp(CO)2* was sought by landing the free molecule, so a lower form may lie behind a barrier. A path may pass through such a form, and the values still count from the given one.", "the_layer_alone_in_rev-vdW-DF2": {"copies_by_their_bonds": {"O to 3 Mo": 8}}, "search": "The learned potential PET-MAD began 18 scans and 40 guesses with the bonds half made, tried tops in 80 further arrangements of the spectators, and refined the lowest. DFT tried 3 of its lowest paths, and a lower one may exist. Moves between sites, of the spectators too, are taken to be faster than the step.", "known_errors": ["Against 15 barriers of small molecules on Ru, Rh, Ir and NiAl, derived from measurements (three are those of functionals that match molecular beams, one of them RPBE), the mean absolute error was 0.41 eV (46% of the mean size) in rev-vdW-DF2, 0.50 (55%) in r²SCAN+rVV10, 0.35 (39%) in optB88-vdW and 0.16 (18%) in RPBE. On average rev-vdW-DF2 put the 7 from the gas 0.56 eV (77%) too low, the 5 splittings on the surface 0.29 eV (31%) too low and the 3 recombinations 0.28 eV (22%) too high. In rev-vdW-DF2, 29 differences between them of over 0.2 eV (0.87 on average) were 58% off, and 86% had the right sign. So rev-vdW-DF2 missed our pass mark (0.2 eV and 25%, with differences under 50% off and 85% right in sign). RPBE met it. Trends between faces are barely tested. No measured case had a halogen, a precursor or a large ligand, or was on Mo or a silicide.", "In all 26 whole reactions that were checked against tabulated enthalpies (of metal halides, carbonyls and RuO₄), all four methods put the way from the gaseous precursor to the film too far uphill, by a mean 1.6 to 1.9 eV a molecule (47% to 57% of the mean size). Their spread doesn't show this error, and how it's shared among the steps is unknown.", "That check is of clean faces. Among spectators only two values were checked, water's binding among O on Ru and CO's barrier to burning among O on Rh (with 0.44 of a layer, against the measured 0.5), and the mean absolute error was 0.18 eV (20% of the mean size) in rev-vdW-DF2, 0.33 (37%) in r²SCAN+rVV10, 0.18 (21%) in optB88-vdW and 0.27 (30%) in RPBE. These are too few for a pass.", "A lower arrangement may exist. A fragment that is no step's reactant has seldom had such a start.", "Of 161 random states and tops on covered faces, a search twice as long from another seed found one lower by over 0.1 eV for 29 (18%), by 1.12 eV at most, and only a higher one for 25. It found one for 1 of the 2 that had none.", "In 14 random cases with no spin in the narrower cells, VASP's r²SCAN+rVV10 gave the saddles' heights over their two ends within 0.008 eV of this program's on average (1.0% of their mean size), and 0.04 eV at worst."], "outcome": "The top is a saddle that was converged on DFT's forces, with a negative curvature along its mode. DFT relaxations from its two sides gave the structures before and after it. Those could stop at 0.05 eV/Å, so either may be a shelf and no true minimum.", "top_above_the_reactants_eV": {"covered": {"rev-vdW-DF2": 1.56, "r²SCAN+rVV10": 1.63, "optB88-vdW": 1.65, "RPBE": 1.65, "range": "0.09 eV, 6% of their mean size (0.09 eV without RPBE)"}, "clean": {"rev-vdW-DF2": 1.67, "r²SCAN+rVV10": 1.84, "optB88-vdW": 1.69, "RPBE": 1.78}}, "rise_of_the_top_from_the_clean_face_eV": {"rev-vdW-DF2": 0.45, "r²SCAN+rVV10": 0.26, "optB88-vdW": 0.54, "RPBE": 0.65, "range": "0.39 eV, 82% of their mean size (0.28 eV without RPBE)", "signs": "agree"}, "rates": {"about": "By transition-state theory, at kT/h over the highest in free energy of the top and the two sides, with no tunnelling, diffusion or count of equivalent paths. Where two fragments meet, a constant is per site, and is to be multiplied by both coverages. The adsorbate's atoms vibrate harmonically on a rigid slab, with imaginary modes and those under 50 cm⁻¹ raised to that, which understates the entropy of what is loosely bound. They leave out the layer's own vibrations and the entropy of its arrangements. The products apart have no energy here, so no rise to them is counted.", "°C": [200, 300, 400], "forward": {"rev-vdW-DF2_zero_point_change_to_the_top_eV": -0.14, "rev-vdW-DF2_prefactor_over_the_top_at_300_°C_per_s": "6.6e+12", "log10_rate_constant_per_s": {"rev-vdW-DF2": [-2.4, 0.3, 2.2], "r²SCAN+rVV10": [-3.1, -0.3, 1.7], "optB88-vdW": [-3.3, -0.5, 1.5], "RPBE": [-3.3, -0.5, 1.6], "range": [0.9, 0.8, 0.7], "range_without_RPBE": [0.9, 0.8, 0.7]}}}, "in_rev-vdW-DF2": {"apart": {"Mo(CH2CHCH2)Cp(CO)2*": "Mo to 4 Mo; C to 2 Mo; C to 1 Mo; C to 3 Mo (×3); O to 2 Mo (×2)", "O*": "O to 3 Mo"}, "along_the_path": {"before": {"eV_against_the_top_on_the_structures_mesh": -1.02, "parting_C7–H8_Å": 1.11, "forming_H8–O24_Å": 2.1, "bonded": "Mo to 4 Mo; C to 3 Mo (×3); C to 1 Mo; C to 2 Mo; O to 2 Mo (×2); O to 3 Mo"}, "top": {"eV_against_the_top_on_the_structures_mesh": 0.0, "parting_C7–H8_Å": 1.54, "forming_H8–O24_Å": 1.17, "bonded": "Mo to 4 Mo; C to 3 Mo (×3); C to 1 Mo; C to 2 Mo; H to 1 Mo; O to 2 Mo (×2); O to 3 Mo"}, "after": {"eV_against_the_top_on_the_structures_mesh": -0.62, "parting_C7–H8_Å": 3.31, "forming_H8–O24_Å": 0.97, "bonded": "Mo to 4 Mo; C to 2 Mo; C to 1 Mo; C to 3 Mo (×3); O to 2 Mo (×2); O to 3 Mo"}}, "at_the_top": {"bonds_to_the_slab_Å": {"Mo1–Mo(s)": [2.66, 2.99, 3.18, 3.19], "C2–Mo(s)": [2.3, 2.42, 2.47], "C5–Mo(s)": [2.25], "C7–Mo(s)": [2.21, 2.4], "H8–Mo(s)": [2.08], "C20–Mo(s)": [2.09, 2.25, 2.38], "O21–Mo(s)": [2.16, 2.32], "C22–Mo(s)": [2.09, 2.28, 2.34], "O23–Mo(s)": [2.13, 2.3], "O24–Mo(s)": [2.06, 2.08, 2.35]}, "own_bonds_Å": {"Mo1–C5": 2.63, "C2–C5": 1.51, "C5–C7": 1.45, "Mo1–C10": 2.37, "Mo1–C12": 2.36, "C10–C12": 1.42, "Mo1–C14": 2.35, "C12–C14": 1.42, "Mo1–C16": 2.38, "C14–C16": 1.43, "Mo1–C18": 2.4, "C10–C18": 1.43, "C16–C18": 1.42, "Mo1–C20": 2.08, "C20–O21": 1.36, "Mo1–C22": 2.08, "C22–O23": 1.36, "H8–O24": 1.17}, "bader_charge_e": -3.45, "bader_charges_e": {"Mo1": 1.15, "C2": -0.44, "C5": -0.28, "C7": -0.56, "C10": -0.14, "C12": -0.09, "C14": -0.11, "C16": -0.1, "C18": -0.13, "C20": -0.24, "O21": -1.06, "C22": -0.26, "O23": -1.05, "O24": -1.1}, "work_function_eV": {"the_layer_alone": 5.01, "with_it": 4.23}, "wavenumbers_cm-1": "1220i 42 82 83 132 142 159 178 223 231 248 259 285 302 322 329 330 339 350 358 380 409 416 427 442 452 498 544 577 580 595 598 608 667 796 809 818 822 835 848 913 926 934 990 997 999 1008 1038 1048 1054 1060 1067 1094 1114 1174 1238 1254 1325 1350 1356 1385 1416 1426 2646 2803 2958 3044 3126 3132 3141 3153 3156", "to_the_nearest_spectators_Å": ["O23–O(l) 2.62", "O24–O(l) 2.71", "O21–O(l) 3.07"], "structure_Å": "Mo1 0.00 0.00 2.22; C2 -1.37 -3.47 1.67; H3 -2.19 -4.17 1.99; H4 -0.45 -3.91 2.11; C5 -1.61 -2.09 2.23; H6 -1.22 -1.95 3.25; C7 -2.79 -1.37 1.82; H8 -3.84 -2.50 1.80; H9 -3.00 -0.48 2.43; C10 0.57 -0.66 4.43; H11 0.83 -1.69 4.67; C12 1.49 0.35 4.02; H13 2.55 0.21 3.87; C14 0.76 1.55 3.82; H15 1.16 2.50 3.47; C16 -0.62 1.29 4.12; H17 -1.42 2.02 4.06; C18 -0.73 -0.06 4.52; H19 -1.65 -0.55 4.81; C20 -0.85 1.70 1.37; O21 -1.33 2.92 1.73; C22 1.89 -0.22 1.36; O23 3.20 -0.16 1.72; O24 -4.25 -3.47 1.29; Mo(s) -1.19 -1.68 0.05; Mo(s) -2.03 0.78 -0.09; Mo(s) 1.44 -1.64 -0.10; Mo(s) 0.70 1.03 -0.12; Mo(s) -2.92 -4.27 -0.07; Mo(s) -0.22 -4.21 -0.18; Mo(s) -3.97 -1.56 -0.05; Mo(s) -0.19 3.53 -0.01; Mo(s) -2.86 3.44 0.06; Mo(s) 3.29 0.99 -0.07; Mo(s) 4.18 -1.56 0.17; Mo(s) -5.65 -4.27 -0.02; O(l) 5.72 -0.63 1.19; O(l) -6.95 -3.28 1.16; O(l) 1.23 4.53 1.14"}}, "notes": ["Some of the clean face's values are from a cell of another width.", "The two faces' tops are bound in unlike ways, so their difference includes a change of path."], "doubts": ["Some of these results are doubtful; see the notes after them."], "notes_on_the_results": {"doubts": ["On PET-MAD 19 of 112 starts of Mo(CH2CHCH2)Cp(CO)2* on the clean face broke up, so it may split as it lands. Its state is only the lowest that stayed whole."]}, "run_times": ["a search for a fragment's layers with the learned potential PET-MAD (137 atoms): 3,365 s on 16 vCPUs (AMD EPYC).", "anneals by molecular dynamics, and relaxations with a learned potential, and not DFT (108 atoms): 168 s on one shared H100.", "relaxations with a learned potential, and not DFT (108 atoms): 2 s on one shared H100.", "rev-vdW-DF2 relaxation of a slab in our DFT code, 4 runs (108 atoms): 84 to 111 s each on 16 vCPUs (AMD EPYC).", "rev-vdW-DF2 single point on a slab in our DFT code, with a search for lower electronic states, 4 runs (108 to 132 atoms): 52 to 807 s each on 16 vCPUs (AMD EPYC).", "a search for a fragment's poses with the learned potential PET-MAD (123 atoms): 1,533 s on 16 vCPUs (AMD EPYC).", "a search for a step's saddles with the learned potential PET-MAD, 2 runs (124 to 132 atoms): 1,633 to 2,595 s each on 16 vCPUs (AMD EPYC, Intel Xeon).", "a search for a fragment's poses among spectators with the learned potential PET-MAD (131 atoms): 1,459 s on 16 vCPUs (AMD EPYC).", "rev-vdW-DF2 search for a saddle and its ends in our DFT code, with the learned potential PET-MAD choosing the steps (132 atoms): 2,323 s on 16 vCPUs (AMD EPYC).", "r²SCAN+rVV10 single point on a slab in our DFT code, with a search for lower electronic states, 2 runs (108 to 132 atoms): 346 to 536 s each on 16 vCPUs (AMD EPYC, Intel Xeon).", "optB88-vdW single point on a slab in our DFT code, with a search for lower electronic states, 2 runs (108 to 132 atoms): 77 to 177 s each on 16 vCPUs (AMD EPYC, Intel Xeon).", "RPBE single point on a slab in our DFT code, with a search for lower electronic states, 2 runs (108 to 132 atoms): 105 to 122 s each on 16 vCPUs (AMD EPYC).", "rev-vdW-DF2 force constants of an adsorbate by finite differences in our DFT code, 4 runs (132 atoms): 1,406 to 2,701 s each on 16 vCPUs (AMD EPYC, Intel Xeon)."]}